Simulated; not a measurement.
{"formula": "KAg2NpCl8", "space_group": "P-1", "property": "effective masses", "method": {"name": "r²SCAN+rVV10 without spin–orbit coupling or phonons, as the bare bands' conductivity masses, averaged over each edge's carriers at 300 K", "program": "The DFT code and BoltzTraP2 26.3.1", "known_error": "Our tests don't cover masses that fail their checks, or that are from a gap under 0.1 eV."}, "notes": ["Values are capped at 50 mₑ. A heavier mass is only rough, and the interpolation's noise can make it far too light.", "In reality an actinide's 5f bands are much changed by spin–orbit coupling and by correlation, which are left out, so the figures for any edge that is made of them are only a rough guide.", "The remaining notes are on the crystal's structure and ground state.", "A partly filled 5f shell has several states in r²SCAN, and a calculation can end in one that is up to 0.1 eV per atom above the lowest, with another gap and another ranking of the magnetic orders.", "The ground state's moments on neptunium are the spins alone, without the orbital moments that spin–orbit coupling brings. The real moments on neptunium, and their order, may be quite different, or they may vanish.", "r²SCAN puts the filled 5f levels of neptunium too high and the empty ones too low, so the real gap may be much wider than r²SCAN's, as it was by 1.5 to 2 eV in our tests of three dioxides.", "r²SCAN+rVV10 can choose the wrong magnetic order, or give one to a crystal that really has none."], "caution": "Some of these results are doubtful; see the notes after them.", "structure": {"cell": {"a": 6.316, "b": 6.272, "c": 9.409, "alpha": 117.02, "beta": 91.71, "gamma": 99.71}, "sites": [["K", "1a", 0, 0, 0], ["Ag", "2i", 0.4531, 0.2576, 0.7936], ["Np", "1b", 0, 0, 0.5], ["Cl", "2i", 0.0847, 0.6779, 0.2215], ["Cl", "2i", 0.1703, 0.8147, 0.6626], ["Cl", "2i", 0.3781, 0.2654, 0.5316], ["Cl", "2i", 0.4948, 0.2735, 0.0609]], "relaxed_in": "r²SCAN+rVV10", "starting_structure": "a calculated one from the Alexandria database"}, "values": {"electron_mass_mₑ": null, "hole_mass_mₑ": null}, "ground_state": {"method": "r²SCAN+rVV10", "program": "dft", "energy_above_hull_meV_per_atom": 49, "magnetic_order": "ferromagnetic", "kind_of_order_is_decided_in_this_method": false}, "notes_on_the_results": {"notes": ["Carrier masses, by BoltzTraP2 on the DFT code's bands in r²SCAN+rVV10 without spin–orbit coupling, whose gap is 0.07 eV. They are averaged over the carriers in all of a band edge's valleys at 300 K, with one relaxation time. Below, k is in the reciprocal axes of the conventional cell. The figures in these notes are only a guide, and aren't given as values.", "Electrons, whose edge lies at the zone-boundary point k = (0.5, −0.5, 0): 1.92 mₑ at 4° from b, 9.40 at 9° from the normal to the ab plane and 69 at 11° from a, with a harmonic mean of 4.68. Their density-of-states mass, that of one band with both spins which would hold as many carriers as all their valleys do, is 4.55 mₑ. At the edge's own wavevector, the next band of its spin lies 1.27 eV higher. Among the states within 0.1 eV of the edge, that vertical distance falls to about 1.16 eV. The other spin's edge lies about 1.70 eV higher.", "Holes, whose edge lies at the zone-boundary point k = (0, 0, 0.5): 1.47 mₑ at 8° from the normal to the ac plane, 4.94 at 7° from [101] and 21.4 at 25° from [1−1−1], with a harmonic mean of 3.23. Their density-of-states mass, that of one band with both spins which would hold as many carriers as all their valleys do, is 3.57 mₑ. At the edge's own wavevector, the next band of its spin lies 0.57 eV lower. Among the states within 0.1 eV of the edge, that vertical distance falls to about 0.30 eV. The other spin's edge lies about 0.18 eV lower.", "With a gap under 0.1 eV the masses are unsure, since a slight error in the levels could close it, or change a light mass greatly.", "The remaining notes are on the crystal's structure and ground state.", "The crystal's relaxation moved far from the starting structure.", "The magnetic order is undecided, since the lowest states are too close to rank with confidence."]}, "run_times": {"this_property": ["r²SCAN+rVV10 single point with band energies, 5 runs (12 atoms, 384 k-points, spin-polarised): from 3.8 min to 6.3 min (both of those: bands at 320 k-points) on 16 vCPUs (Intel Xeon), summing to 26 min.", "BoltzTraP2, band interpolation and Boltzmann transport (12 atoms, 6 bands, 619 irreducible k-points): 7 s on 4 vCPUs (AMD EPYC).", "Together these used 6.8 vCPU-hours."]}}